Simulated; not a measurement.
{"formula": "Sc3Fe2Si3", "space_group": "Cmcm", "property": "magnetic ground state among collinear orders", "method": {"name": "r²SCAN", "program": "dft", "known_error": "On metals of V to Ni other than oxides and halides in our tests, it told rightly whether a magnet has a net moment or is an antiferromagnet in 82 of 96, made strong magnets' net moments 14% too large on average, and gave moments to 13 of 22 that have no magnetic order."}, "notes": ["The moments are spins alone, and a site's is that within a sphere whose radius is about 0.4 of its atom's shortest bond.", "A label such as Sc2 counts that element's sites, in the structure's order.", "r²SCAN puts the magnetic metals Cr, Fe and Co too low in energy beside many of their compounds, so one that has been made can seem unstable, most of all where that element is among its competing phases.", "r²SCAN can give a metal moments that are too large, or that the real one lacks, and can choose the wrong order."], "caution": "Some of these results are doubtful; see the notes after them.", "values": {"magnetic_order": "antiferromagnetic", "kind_of_order_is_decided_in_this_method": true, "net_moment_μB_per_formula_unit": 0.0, "site_moments_μB": {"Sc2": [0.06, -0.06], "Fe": [1.81, -1.81]}, "list_of_orders": [{"order": "spins opposed in half of the Fe–Fe pairs at 3.11 Å, none at 4.26 Å and none at 4.80 Å", "energy_meV_per_magnetic_atom": -70}, {"order": "spins opposed in half of the Fe–Fe pairs at 3.11 Å, all at 4.26 Å and none at 4.80 Å", "energy_meV_per_magnetic_atom": -70}, {"order": "spins opposed in all of the Fe–Fe pairs at 3.11 Å, none at 4.26 Å and all at 4.80 Å", "energy_meV_per_magnetic_atom": -63}, {"order": "the ground state's order (spins opposed in all of the Fe–Fe pairs at 3.11 Å, all at 4.26 Å and all at 4.80 Å)", "energy_meV_per_magnetic_atom": -62}, {"order": "parallel spins", "energy_meV_per_magnetic_atom": 0}]}, "structure": {"cell": {"a": 3.964, "b": 9.934, "c": 13.013}, "sites": [["Sc", "4c", 0, 0.1347, 0.25], ["Sc", "8f", 0, 0.417, 0.1129], ["Fe", "8f", 0, 0.2849, 0.583], ["Si", "4c", 0, 0.8297, 0.25], ["Si", "8f", 0, 0.1137, 0.0403]], "relaxed_in": "r²SCAN", "starting_structure": "a calculated one from the Materials Project"}, "ground_state": {"method": "r²SCAN", "program": "dft", "energy_above_hull_meV_per_atom": 4}, "notes_on_the_results": {"notes": ["By their coarse meshes of k-points, the list's energies can be several meV off.", "Spins are opposed in all of the Fe–Fe pairs at 3.01 Å and in none at 3.96 Å. The spins form alternating (001) layers, 2.2 to 4.3 Å apart.", "This is the lowest state found from 19 collinear starts. The list's distances and energies, per Fe, are from rougher runs with fewer k-points, on the structure relaxed from parallel spins. With the two compared states relaxed and with the full k-points, this state lies 85 meV per Fe below parallel spins. The order that is lowest in the list ends 3.9 meV per Fe above this one. The list leaves out further states, from −62 up.", "By our own fit to the orders' energies, the couplings compete. So a non-collinear order, which this search leaves out, may be lower."]}}